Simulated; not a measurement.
{"formula": "SnGeF6", "space_group": "C2/m", "property": "orbital make-up of the electronic states", "method": {"name": "r²SCAN, with Löwdin's projections of the states", "program": "our DFT code", "known_error": "In our tests on 61 crystals, our DFT code and VASP agreed within 0.05 eV on a centre and 1 point on a share nine times in ten, but another choice of orbitals often changes a share by 10 to 60% of itself, and typically moves a centre by 0.1 eV, or by 0.3 for an early metal's d and 0.7 for a metal's p."}, "notes": ["Our DFT code projects the states on free atoms' orbitals, made orthogonal by Löwdin's method, and our own script averages over energy, so counts and shares are approximate.", "A shell's centre is the mean energy of the middle 80% of its filled states, over all its element's atoms, and its marks are the means around their 10% and 90% points. Its count includes its share of the bonds, so a formally empty shell has one too.", "What a shell has below the lowest energy that is counted, as in the 2s bands of N, O and F, is left out, so its count can be short.", "Energies are from the valence-band top, and states are counted down to −12 eV, or −17 for Sn 5s and Ge 4s. A shell may have gaps between its marks, so its centre is a mean and needn't be a level. Weight in a distant band can pull a mark far out, and the centre too.", "The shares of the highest filled and the lowest empty state are means over any states that are degenerate with them. Those within 0.3 eV can differ, since a flatter band nearby can outweigh that state.", "The rest of the states lies in shells that aren't named, such as most elements' outer s, or in no orbital, as between the atoms.", "These states are calculated without spin–orbit coupling, which would split Sn 5p.", "The remaining notes are on the crystal's structure and ground state.", "The gap of a halide in r²SCAN is typically 25 to 35% too narrow, by our tests."], "values": {"filled_shells": {"Sn 5s": {"electrons_per_atom": 1.9, "centre_eV": -2.63, "lower_mark_eV": -6.5, "upper_mark_eV": -0.2}, "Sn 5p": {"electrons_per_atom": 0.6, "centre_eV": -4.23, "lower_mark_eV": -6.1, "upper_mark_eV": -2.9}, "Ge 4s": {"electrons_per_atom": 0.5, "centre_eV": -8.24, "lower_mark_eV": -8.5, "upper_mark_eV": -7.2}, "Ge 4p": {"electrons_per_atom": 0.7, "centre_eV": -5.34, "lower_mark_eV": -6.2, "upper_mark_eV": -3.8}, "F 2p": {"electrons_per_atom": 5.6, "centre_eV": -3.34, "lower_mark_eV": -5.9, "upper_mark_eV": -2.0}}, "shares_within_0.3_eV_of_the_valence_band_top_percent": {"Sn 5s": 52, "F 2p": 45, "Ge 4p": 1, "the rest": 2}, "shares_within_0.3_eV_of_the_conduction_band_bottom_percent": {"Sn 5p": 73, "F 2p": 10, "Ge 4s": 7, "Sn 5s": 1, "Ge 4p": 1, "the rest": 10}, "shares_of_the_highest_filled_state_percent": {"Sn 5s": 51, "F 2p": 47, "the rest": 1}, "shares_of_the_lowest_empty_state_percent": {"Sn 5p": 69, "F 2p": 10, "Ge 4s": 8, "the rest": 13}}, "structure": {"cell": {"a": 6.74, "b": 6.614, "c": 5.008, "beta": 109.04}, "sites": [["Sn", "2a", 0, 0, 0], ["Ge", "2d", 0, 0.5, 0.5], ["F", "4i", 0.2358, 0, 0.5089], ["F", "8j", 0.0808, 0.3108, 0.7749]], "relaxed_in": "r²SCAN", "starting_structure": "a calculated one from the Open Quantum Materials Database"}, "ground_state": {"method": "r²SCAN", "program": "our DFT code", "energy_above_hull_meV_per_atom": 38, "magnetic_order": "none"}, "notes_on_the_results": {"notes": ["The remaining notes are on the crystal's structure and ground state.", "The crystal lies 38 meV per atom above another structure of this formula, one from Alexandria in space group C2/c."]}, "run_times": {"this_property": ["Our DFT code, r²SCAN single point with density of states (8 atoms, 6×6×6 k-mesh, 12×12×12 k-mesh for the density of states): 13 s on 16 vCPUs (AMD EPYC)."]}}